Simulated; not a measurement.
{"formula": "ZrBr2Cl2", "space_group": "P2/c", "property": "effective masses", "method": {"name": "r²SCAN+rVV10 without spin–orbit coupling or phonons, as the bare bands' conductivity masses, averaged over each edge's carriers at 300 K", "program": "The DFT code and BoltzTraP2 26.3.1"}, "notes": ["A carrier's mass is the harmonic mean over directions.", "The distance to the next band is the least at one k-point, among the states within 0.1 eV of the edge.", "Coordinates of k are in the reciprocal axes of the conventional cell.", "The remaining notes are on the crystal's structure and ground state.", "The gap of a halide in r²SCAN+rVV10 is typically 25 to 35% too narrow, by our tests."], "caution": "Some of these results are doubtful; see the notes after them.", "values": {"electron_mass_mₑ": 4.2, "electron_masses_by_direction_mₑ": {"at 3° from c": 2.5, "at 3° from the normal to the bc plane": 6.4, "along b": 6.5}, "electron_density_of_states_mass_mₑ": 6.6, "effective_density_of_conduction_states_at_300_K_per_cm3": 4.3e+20, "conduction_bottom_at": "near k = (0.36, 0.04, −0.48)", "distance_to_the_next_conduction_band_eV": 0.0, "hole_mass_mₑ": 1.5, "hole_masses_by_direction_mₑ": {"at 8° from [101]": 0.61, "at 9° from [10−1]": 3.0, "along b": 19}, "hole_density_of_states_mass_mₑ": 2.6, "effective_density_of_valence_states_at_300_K_per_cm3": 1e+20, "valence_top_at": "Γ", "distance_to_the_next_valence_band_eV": 0.14}, "structure": {"cell": {"a": 6.574, "b": 7.399, "c": 6.5, "beta": 109.8}, "sites": [["Zr", "2e", 0, 0.1723, 0.25], ["Br", "4g", 0.2384, 0.1186, 0.9983], ["Cl", "4g", 0.2497, 0.3712, 0.4796]], "relaxed_in": "r²SCAN+rVV10", "starting_structure": "a calculated one from the Open Quantum Materials Database"}, "ground_state": {"method": "r²SCAN+rVV10", "program": "dft", "energy_above_hull_meV_per_atom": 8, "magnetic_order": "none"}, "notes_on_the_results": {"notes": ["The remaining notes are on the crystal's structure and ground state.", "The crystal lies 8 meV per atom above another structure of this formula, one from OQMD in space group P2/c too but with its atoms arranged differently."], "on_the_method": {"known_error": "We have no test on bands as narrow as its electrons', whose masses depend strongly on the functional, and whose real carriers often hop as small polarons, while in our tests the holes' masses of nine semiconductors were 13% off HSE06's."}}, "run_times": {"this_property": ["r²SCAN+rVV10 single point with band energies, 5 runs (10 atoms, 36 k-points): from 4 s (bands at 63 k-points) to 14 s (bands at 320 k-points) on 16 vCPUs (Intel Xeon), summing to 46 s.", "r²SCAN+rVV10 single point with band energies (10 atoms, 36 k-points, bands at 1 k-point): 14 s on 4 vCPUs (Intel Xeon).", "BoltzTraP2, band interpolation and Boltzmann transport (10 atoms, 10 bands, 570 irreducible k-points): 9 s on 4 vCPUs (AMD EPYC).", "Together these used 14 vCPU-minutes."]}}